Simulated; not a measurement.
{"material": "amorphous C₆₇Si₃₃ at 2.594 g/cm³", "family": "covalent amorphous films", "design": {"base": "C", "second": "Si", "second_percent": 33, "third": null, "third_percent": 0, "fourth": null, "fourth_percent": 0, "packing": 94}, "nominal_atomic_percent": {"C": 67.0, "Si": 33.0}, "method": "One cell of this glass, which learned potentials quenched from the melt and DFT then relaxed. One cell's values scatter about the glass's. Springs hindered gas molecules from forming while it was hot, and where there is Si they also hinder any O from bonding to C or H. The density is an input. So fast a quench leaves far more dangling bonds than a real film has, and the composition may really crystallise or unmix. VASP then calculated the cells in r²SCAN+rVV10 at one k-point, without spin. A cell counts as relaxed if no force is over 0.15 eV/Å. A learned potential proposes how the ions follow a strain or a field, and directions in which it slides are pinned. That can leave one cell's modulus a fifth too high. The moduli are Voigt's averages, an upper bound. Neighbours are counted within 0.4 Å of the sum of their covalent radii but not across four-membered rings, and their means are over the atoms other than hydrogen. The mean bond length averages each kind of bond's median, and leaves out bonds to hydrogen. The formation energy is from the elements' crystals and molecules, whose runs had their own cutoff and k-meshes, with no correction. The electrons' responses are plain r²SCAN's. The spectrum is of independent electrons on a finer mesh, with the empty bands raised by HSE06's shift. The index is at 633 nm, from ε∞ in a finite field, with that spectrum's dispersion. A defect's absorption can pull a cell's index below √ε∞.", "check_against_measurements": {"summary": "Against measurements on deposited films, at their measured densities, this method's mean error, and its root-mean-square error in a change, were: Young's modulus 15% high and 31% (9 cases, and 4 with no value); index 31% high and 76% (10 cases, and 7 with no value); dielectric constant κ 4% low and 23% (13 cases, and 1 with no value). Over amorphous materials of all sorts, they were 1% high and 2% for 50 bond lengths, and 1% high and 13% for 53 coordination numbers. The index did no better than predicting no change. No formation energy or thermal conductivity was compared.", "properties": {"Young's modulus": {"bar": "missed, with an error in a change of 31%, against a bar of 22% and 143% for predicting no change", "least_change_taken_as_resolved": "37%"}, "dielectric constant κ": {"bar": "missed, with an error in a change of 23%, against a bar of 15% and 40% for predicting no change", "least_change_taken_as_resolved": "27%"}, "mean bond length": {"bar": "missed, with an error in a change of 2.7% among films, against a bar of 2% and 22% for predicting no change", "least_change_taken_as_resolved": "4%"}, "mean coordination number": {"bar": "missed, with an error in a change of 13% (15% among films), against a bar of 10% and 69% for predicting no change", "least_change_taken_as_resolved": "17%"}}, "failed": {"refractive index": "an error in a change of 76%, against a bar of 3.5% and 18% for predicting no change"}}, "atoms_in_the_cell": {"C": 67, "Si": 33}, "density_g_per_cm3": 2.594, "youngs_modulus_gpa": 256.846, "mean_coordination": 3.62, "mean_bond_length_angstrom": 1.8, "formation_energy_ev_per_atom": 0.465, "pressure_gpa": -5.284, "bulk_modulus_gpa": 145.19, "shear_modulus_gpa": 106.561, "hse06_gap_between_levels_at_gamma_ev": 0.541, "failures": ["It gave no response to a field. Its ε∞ was very uneven or far too large, as a level in the gap can make it, and is left out."], "structure_from_the_learned_potential": {"cubic_cell_side_angstrom": 10.349, "positions_angstrom": {"C": [[1.589, 9.813, 4.224], [2.208, 8.016, 1.088], [6.661, 0.454, 1.21], [0.256, 7.523, 8.19], [4.168, 0.501, 6.927], [0.478, 3.272, 6.332], [7.642, 6.288, 3.683], [8.011, 4.626, 2.039], [2.497, 2.202, 2.449], [1.705, 3.559, 7.316], [1.39, 9.35, 2.891], [4.696, 1.7, 6.266], [8.768, 5.544, 7.464], [4.793, 9.929, 3.504], [7.248, 6.713, 5.059], [5.002, 9.734, 7.463], [7.537, 4.961, 3.323], [6.242, 7.043, 8.492], [2.346, 4.912, 7.325], [5.096, 8.432, 0.445], [7.85, 8.607, 3.055], [2.382, 7.078, 3.368], [2.154, 2.085, 1.089], [3.006, 3.862, 4.719], [2.844, 0.146, 6.775], [8.801, 5.556, 1.282], [9.31, 2.757, 8.749], [4.095, 8.566, 7.044], [1.648, 0.788, 4.53], [0.522, 9.965, 1.973], [1.347, 1.941, 3.49], [3.136, 6.646, 8.996], [6.542, 4.302, 9.01], [2.42, 5.833, 2.507], [1.958, 1.067, 6.0], [2.478, 5.336, 8.643], [8.626, 6.908, 1.462], [6.062, 3.045, 8.588], [7.782, 2.913, 5.888], [4.44, 4.612, 1.706], [9.49, 5.073, 0.069], [1.26, 5.1, 2.404], [2.019, 8.132, 2.509], [4.828, 6.133, 6.037], [0.703, 2.354, 0.664], [8.086, 7.301, 2.722], [6.744, 0.458, 9.981], [0.232, 9.3, 0.751], [10.079, 5.747, 4.526], [5.739, 2.589, 3.6], [1.408, 3.28, 8.769], [1.359, 8.601, 0.176], [6.275, 5.61, 5.8], [0.4, 2.342, 9.397], [8.616, 1.313, 2.995], [8.557, 7.731, 0.207], [5.082, 8.696, 4.073], [2.455, 7.082, 4.838], [2.638, 9.071, 7.155], [9.123, 9.263, 0.373], [1.85, 4.359, 9.529], [3.612, 5.689, 1.629], [0.419, 5.098, 3.655], [7.024, 0.074, 5.194], [8.325, 9.387, 7.651], [9.878, 1.354, 8.584], [7.427, 3.552, 1.206]], "Si": [[8.605, 10.301, 9.189], [1.554, 8.558, 5.641], [9.739, 8.443, 6.893], [5.462, 1.006, 4.557], [7.024, 2.064, 2.227], [6.59, 7.3, 10.246], [4.0, 3.286, 3.079], [9.011, 6.525, 5.844], [6.026, 4.823, 0.531], [0.796, 4.302, 0.714], [5.482, 1.88, 9.833], [3.131, 5.444, 5.703], [4.589, 6.976, 7.805], [10.33, 1.405, 2.274], [0.114, 1.374, 6.583], [8.274, 3.73, 9.886], [9.455, 6.497, 9.106], [6.867, 8.645, 4.556], [9.177, 3.77, 7.061], [8.184, 9.993, 1.962], [6.419, 2.155, 7.044], [1.817, 8.106, 8.717], [6.947, 5.621, 7.644], [4.253, 7.739, 5.313], [4.985, 9.971, 1.668], [6.737, 3.975, 4.692], [5.265, 9.724, 9.375], [6.857, 10.192, 7.005], [1.147, 3.529, 4.546], [3.055, 2.63, 6.152], [3.577, 1.057, 0.372], [8.494, 1.263, 4.985], [3.667, 7.142, 0.414]]}}, "structure_relaxed_by_dft": {"cubic_cell_side_angstrom": 10.349, "positions_angstrom": {"C": [[1.579, 9.806, 4.24], [2.198, 8.029, 1.081], [6.628, 0.404, 1.164], [0.245, 7.536, 8.172], [4.181, 0.523, 6.997], [0.474, 3.269, 6.358], [7.706, 6.296, 3.731], [8.034, 4.625, 2.077], [2.481, 2.225, 2.475], [1.686, 3.555, 7.333], [1.388, 9.354, 2.886], [4.708, 1.71, 6.276], [8.734, 5.574, 7.501], [4.838, 9.952, 3.435], [7.222, 6.73, 5.074], [5.013, 9.715, 7.443], [7.535, 4.97, 3.341], [6.201, 7.243, 8.589], [2.31, 4.923, 7.326], [5.082, 8.373, 0.452], [7.903, 8.613, 3.106], [2.332, 7.058, 3.366], [2.155, 2.137, 1.111], [3.004, 3.85, 4.723], [2.849, 0.168, 6.798], [8.855, 5.54, 1.325], [9.302, 2.761, 8.752], [4.086, 8.577, 7.017], [1.666, 0.781, 4.534], [0.541, 9.984, 1.96], [1.333, 1.926, 3.512], [3.1, 6.656, 9.003], [6.437, 4.4, 9.036], [2.378, 5.815, 2.512], [1.977, 1.082, 5.995], [2.444, 5.351, 8.646], [8.7, 6.892, 1.525], [6.178, 3.05, 8.602], [7.825, 2.934, 5.862], [4.432, 4.631, 1.748], [9.477, 5.067, 0.07], [1.212, 5.086, 2.415], [2.015, 8.137, 2.496], [4.812, 6.146, 6.054], [0.679, 2.359, 0.66], [8.17, 7.301, 2.784], [6.756, 0.298, 9.91], [0.244, 9.314, 0.738], [9.994, 5.752, 4.496], [5.743, 2.605, 3.603], [1.407, 3.281, 8.77], [1.373, 8.647, 0.159], [6.265, 5.642, 5.821], [0.377, 2.355, 9.383], [8.592, 1.323, 2.953], [8.571, 7.71, 0.252], [5.049, 8.727, 4.051], [2.432, 7.071, 4.825], [2.641, 9.089, 7.133], [9.129, 9.256, 0.374], [1.847, 4.362, 9.535], [3.577, 5.693, 1.637], [0.372, 5.026, 3.669], [7.044, 0.124, 5.159], [8.316, 9.403, 7.616], [9.876, 1.351, 8.561], [7.41, 3.573, 1.209]], "Si": [[8.619, 10.291, 9.176], [1.503, 8.571, 5.66], [9.747, 8.501, 6.899], [5.481, 1.028, 4.544], [6.983, 2.053, 2.188], [6.582, 7.152, 0.087], [3.996, 3.285, 3.102], [9.012, 6.524, 5.847], [5.992, 4.787, 0.576], [0.777, 4.293, 0.722], [5.558, 1.745, 9.658], [3.098, 5.432, 5.703], [4.528, 6.968, 7.823], [10.322, 1.418, 2.261], [0.105, 1.365, 6.591], [8.236, 3.728, 9.883], [9.451, 6.494, 9.112], [6.887, 8.688, 4.581], [9.165, 3.799, 7.063], [8.166, 9.992, 1.971], [6.48, 2.188, 7.028], [1.809, 8.127, 8.7], [6.908, 5.718, 7.694], [4.23, 7.729, 5.26], [4.932, 9.94, 1.549], [6.733, 3.98, 4.686], [5.751, 9.112, 9.146], [6.885, 10.248, 6.957], [1.118, 3.523, 4.551], [3.059, 2.636, 6.167], [3.647, 1.271, 0.401], [8.504, 1.299, 4.932], [3.646, 7.129, 0.41]]}}, "run_times": ["melt and quenches on learned NEPs in LAMMPS, and an anneal on PET-MAD-S 1.6, 6 runs (100 atoms): 2,757 to 5,948 s each on 4 vCPUs (AMD EPYC, Intel Xeon).", "r²SCAN+rVV10 relaxation in VASP, 5 runs (100 atoms): 418 to 800 s each on 16 vCPUs (AMD EPYC).", "r²SCAN response to a field in VASP, 2 runs (100 atoms): 1,748 to 2,065 s each on 16 vCPUs (AMD EPYC).", "r²SCAN+rVV10 force constants in VASP, 2 runs (100 atoms): 467 to 761 s each on 16 vCPUs (AMD EPYC).", "r²SCAN+rVV10 elastic constants in VASP, 5 runs (100 atoms): 627 to 1,156 s each on 16 vCPUs (AMD EPYC).", "HSE06 levels in VASP, 3 runs (100 atoms): 88 to 136 s each on 16 vCPUs (AMD EPYC, Intel Xeon).", "r²SCAN optical spectrum in VASP, 3 runs (100 atoms): 343 to 435 s each on 16 vCPUs (AMD EPYC).", "r²SCAN response to a field in VASP, with no result: 54 s on 16 vCPUs (AMD EPYC)."]}